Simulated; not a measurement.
{"formula": "V12Al3C8", "space_group": "P6_3/mcm", "property": "relaxed structure and formation energy", "method": {"name": "r²SCAN", "program": "dft", "known_error": "On alloys and other crystals with few anions or none in our tests, it missed measured formation enthalpies by 0.05 eV per atom and volumes by 1.5% on average. Its competing phases and elements may have used any of our builds. Put on one zero, their energies agreed within 0.13 meV per atom in nine of ten, but about one magnetic run in fifty ended in another state."}, "notes": ["A learned potential took the relaxation's first steps, and DFT finished it. No distortion of lower symmetry was looked for, except any that an order of spins or orbitals brings, so the crystal may be unstable against one.", "The hull is built from a list of measured and predicted phases of these elements, in the same method. Most of those were relaxed by a learned potential and then loosely by DFT, which in a few left the potential's cell as it was.", "In our tests the cohesive energies of 22 transition metals missed by 0.4 eV per atom on average, and a compound carries its elements' errors in proportion.", "The states at the Fermi level are averaged over about 0.1 eV.", "A label such as V1 counts that element's sites, in the structure's order.", "The formation energy is relative to bcc V, fcc Al and graphite.", "Our list of phases has no other structure of this formula, so none was compared.", "The relaxed crystal is itself among the listed phases, one from the Materials Project."], "values": {"formation_energy_eV_per_atom": -0.636, "energy_above_hull_meV_per_atom": 0, "cohesive_energy_eV_per_atom": 6.19, "band_gap_eV": 0.0, "states_at_fermi_level_per_eV_per_atom": 0.45, "unenhanced_sommerfeld_coefficient_mJ_per_K2_per_mol_of_atoms": 1.07, "density_g_per_cm3": 5.28, "volume_Å3_per_atom": 10.78, "magnetic_order": "none", "dimensions_of_bonding": 3, "is_polar": false, "nearest_neighbours_Å": {"V–C": 1.96, "V–Al": 2.71}, "neighbours": {"V1": "3 C at 1.98 Å, 3 Al at 2.75 Å and 9 V (3 at 2.85 and 6 at 2.91 Å)", "V2": "3 C at 2.02 Å, 3 Al at 2.71 Å and 9 V (3 at 2.81 and 6 at 2.91 Å)", "V3": "5 C (1 at 1.96, 2 at 2.04 and 2 at 2.10 Å) and 12 V at 2.81 to 3.10 Å", "Al": "6 V (4 at 2.71 and 2 at 2.75 Å) and 6 Al (2 at 2.87 and 4 at 2.93 Å) [anticuboctahedron]", "C1": "6 V at 2.04 Å", "C2": "6 V at 1.96 to 2.10 Å"}, "lowest_mixture_of_other_formulas": [{"formula": "V2AlC", "space_group": "P6_3/mmc", "share_of_atoms": 0.522, "formation_energy_eV_per_atom": -0.59, "structure_is_from": "the Materials Project"}, {"formula": "V6C5", "space_group": "P3_112", "share_of_atoms": 0.478, "formation_energy_eV_per_atom": -0.662, "structure_is_from": "the Materials Project"}], "energy_above_that_mixture_meV_per_atom": -12}, "structure": {"cell": {"a": 5.035, "c": 22.597}, "sites": [["V", "4e", 0, 0, 0.1527], ["V", "8h", "1/3", "2/3", 0.1561], ["V", "12k", 0.3551, 0, 0.0545], ["Al", "6g", 0.3289, 0, 0.25], ["C", "4d", "1/3", "2/3", 0], ["C", "12k", 0.3332, 0, 0.6065]], "relaxed_in": "r²SCAN", "before_relaxation": {"source": "a calculated one from the Materials Project", "space_group": "P6_3/mcm", "cell": {"a": 5.041, "c": 22.605}, "sites": [["V", "4e", 0, 0, 0.153], ["V", "8h", "1/3", "2/3", 0.1565], ["V", "12k", 0.3547, 0, 0.0545], ["Al", "6g", 0.3288, 0, 0.25], ["C", "4d", "1/3", "2/3", 0], ["C", "12k", 0.3332, 0, 0.6067]]}}, "notes_on_the_results": {"notes": ["Through their 3 C, V1 and V2 each share edges with 3 V, and corners with 9 V (V–C–V 92 to 177°). Through its 5 C, V3 shares edges with 8 V, and corners with 9 V (V–C–V 95 to 177°). That count leaves out Al.", "No lower state came from starting with parallel or opposed spins."]}, "run_times": {"relaxation_and_ground_state": ["The learned potential PET-OMat, first guess at the structure, which DFT may not use (46 atoms): 8 s on 4 vCPUs (Intel Xeon).", "r²SCAN single point, 11 runs (46 atoms): from 18 s (98 k-points, light settings) to 4.0 min (98 k-points, spin-polarised, light settings) on 4 vCPUs, summing to 14 min.", "r²SCAN single point, 11 runs: from 16 s (46 atoms, 98 k-points, spin-polarised, light settings) to 2.3 min (92 atoms, 48 k-points, spin-polarised, light settings) on 16 vCPUs, summing to 7.6 min.", "r²SCAN relaxation (46 atoms, 128 k-points, 5 steps): 31 s on 16 vCPUs (Intel Xeon).", "r²SCAN single point with band energies (46 atoms, 128 k-points, bands at 66 k-points): 99 s on 16 vCPUs (Intel Xeon).", "Together these used 3.6 vCPU-hours."]}}